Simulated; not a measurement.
{"formula": "C22H16N2O14", "space_group": "P-1", "property": "orbital make-up of the electronic states", "method": {"name": "r²SCAN+rVV10, with Löwdin's projections of the states", "program": "our DFT code", "known_error": "In our tests on 61 crystals, our DFT code and VASP agreed within 0.05 eV on a centre and 1 point on a share nine times in ten, but another choice of orbitals often changes a share by 10 to 60% of itself, and typically moves a centre by 0.1 eV, or by 0.3 for an early metal's d and 0.7 for a metal's p."}, "notes": ["Our DFT code projects the states on free atoms' orbitals, made orthogonal by Löwdin's method, and our own script averages over energy, so counts and shares are approximate.", "A shell's centre is the mean energy of the middle 80% of its filled states, over all its element's atoms, and its marks are the means around their 10% and 90% points. Its count includes its share of the bonds, so a formally empty shell has one too.", "Energies are from the valence-band top, and states are counted down to −12 eV. A shell may have gaps between its marks, so its centre is a mean and needn't be a level. Weight in a distant band can pull a mark far out, and the centre too.", "The shares of the highest filled and the lowest empty state are means over any states that are degenerate with them. Those within 0.3 eV can differ, since a flatter band nearby can outweigh that state.", "The rest of the states lies in shells that aren't named, such as most elements' outer s, or in no orbital, as between the atoms.", "The remaining notes are on the crystal's structure and ground state.", "In a crystal of molecules, the gap in r²SCAN+rVV10 was typically 35 to 45% narrower than by G₀W₀ in our tests."], "caution": "Some of these results are doubtful; see the notes after them.", "structure": {"cell": {"a": 7.714, "b": 7.996, "c": 8.558, "alpha": 78.73, "beta": 80, "gamma": 81.07}, "sites": [["C", "2i", 0.0257, 0.072, 0.3421], ["C", "2i", 0.0425, 0.1628, 0.4575], ["C", "2i", 0.1594, 0.5488, 0.0591], ["C", "2i", 0.2967, 0.4204, 0.991], ["C", "2i", 0.3185, 0.4193, 0.826], ["C", "2i", 0.3308, 0.9121, 0.8811], ["C", "2i", 0.4089, 0.3095, 0.0874], ["C", "2i", 0.4306, 0.7988, 0.1481], ["C", "2i", 0.4536, 0.3081, 0.7566], ["C", "2i", 0.4533, 0.799, 0.9832], ["C", "2i", 0.4679, 0.2982, 0.5832], ["H", "2i", 0.0438, 0.1245, 0.2147], ["H", "2i", 0.0611, 0.6281, 0.2542], ["H", "2i", 0.0801, 0.2913, 0.4291], ["H", "2i", 0.1299, 0.0792, 0.8782], ["H", "2i", 0.2302, 0.5052, 0.7517], ["H", "2i", 0.3243, 0.884, 0.2018], ["H", "2i", 0.3895, 0.8182, 0.5788], ["H", "2i", 0.3928, 0.3113, 0.2155], ["O", "2i", 0.029, 0.1776, 0.7251], ["O", "2i", 0.0821, 0.6689, 0.9759], ["O", "2i", 0.1328, 0.5233, 0.2191], ["O", "2i", 0.2068, 0.012, 0.958], ["O", "2i", 0.3442, 0.9152, 0.7358], ["O", "2i", 0.356, 0.3677, 0.4992], ["O", "2i", 0.3853, 0.7985, 0.4688], ["N", "2i", 0.0154, 0.0913, 0.6153]], "relaxed_in": "r²SCAN+rVV10", "starting_structure": "a measured one from the Crystallography Open Database"}, "values": {"filled_shells": {"C 2p": {"electrons_per_atom": 2.5, "centre_eV": -4.96, "lower_mark_eV": -9.9, "upper_mark_eV": -0.9}, "H 1s": {"electrons_per_atom": 0.6, "centre_eV": -6.41, "lower_mark_eV": -10.6, "upper_mark_eV": -3.1}, "O 2p": {"electrons_per_atom": 4.7, "centre_eV": -3.41, "lower_mark_eV": -8.0, "upper_mark_eV": -0.5}, "N 2p": {"electrons_per_atom": 2.2, "centre_eV": -6.74, "lower_mark_eV": -9.2, "upper_mark_eV": -3.1}}, "shares_within_0.3_eV_of_the_valence_band_top_percent": {"O 2p": 69, "C 2p": 23, "N 2p": 5, "the rest": 2}, "shares_within_0.3_eV_of_the_conduction_band_bottom_percent": {"N 2p": 42, "C 2p": 33, "O 2p": 21, "H 1s": 1, "the rest": 3}, "shares_of_the_highest_filled_state_percent": {"O 2p": 72, "C 2p": 16, "N 2p": 11, "the rest": 2}, "shares_of_the_lowest_empty_state_percent": {"N 2p": 42, "C 2p": 33, "O 2p": 21, "H 1s": 1, "the rest": 3}}, "ground_state": {"method": "r²SCAN+rVV10", "program": "our DFT code", "energy_above_hull_meV_per_atom": 237, "magnetic_order": "none"}, "notes_on_the_results": {"notes": ["What a shell has below the lowest energy that is counted, as in the 2s bands of N, O and F, is left out, so its count can be short. That limit may run through a band here, so the marks and centres of H 1s may depend on it."]}, "run_times": {"this_property": ["Our DFT code, r²SCAN+rVV10 single point with density of states (54 atoms, 48 k-points, 392-point k-mesh for the density of states): 3.4 min on 16 vCPUs (Intel Xeon)."]}}